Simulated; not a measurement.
{"formula": "Li8SbS6", "space_group": "R-3", "property": "magnetic ground state among collinear orders", "method": {"name": "r²SCAN", "program": "dft", "known_error": "On insulators without a U in our tests, it told rightly whether a magnet has a net moment or is an antiferromagnet in 124 of 135, missed measured ordered moments by 0.4 μB on average, and gave an order to 9 of 22 that really have none. Its competing phases and elements may have used any of our builds. Put on one zero, their energies agreed within 0.13 meV per atom in nine of ten, but about one magnetic run in fifty ended in another state."}, "notes": ["The moments are spins alone, and a site's is that within a sphere whose radius is about 0.4 of its atom's shortest bond.", "The values with spin–orbit coupling rest on a further run, with no atom moved and the spins started along c. All the others leave it out."], "caution": "Some of these results are doubtful; see the notes after them.", "structure": {"cell": {"a": 6.824, "c": 18.86}, "sites": [["Li", "6c", 0, 0, 0.3412], ["Li", "18f", 0.007, 0.318, 0.2121], ["Sb", "3a", 0, 0, 0], ["S", "18f", 0.0098, 0.3549, 0.7471]], "relaxed_in": "r²SCAN", "starting_structure": "a calculated one from the Materials Project"}, "values": {"magnetic_order": "antiferromagnetic", "kind_of_order_is_decided_in_this_method": false, "net_moment_μB_per_formula_unit": 0.0, "site_moments_μB": {"Sb": [0.15, -0.15], "S": [0.08, -0.08]}, "with_spin_orbit": {"sizes_of_spin_moments_μB": {"Sb": 0.15}}, "without_it_on_the_same_k_points": {"sizes_of_spin_moments_μB": {"Sb": 0.15}}, "list_of_orders": [{"order": "the ground state's order (spins opposed in 2/3 of the Sb–Sb pairs at 6.82 Å and 1/3 at 7.42 Å)", "energy_meV_per_magnetic_atom": -0.1}, {"order": "parallel spins", "energy_meV_per_magnetic_atom": 0}, {"order": "spins opposed in none of the Sb–Sb pairs at 6.82 Å and all at 7.42 Å", "energy_meV_per_magnetic_atom": 0.1}, {"order": "spins opposed in 2/3 of the Sb–Sb pairs at 6.82 Å and 2/3 at 7.42 Å", "energy_meV_per_magnetic_atom": 0.3}]}, "ground_state": {"method": "r²SCAN", "program": "dft", "energy_above_hull_meV_per_atom": 67}, "notes_on_the_results": {"notes": ["By their coarse meshes of k-points, the list's energies can be several meV off.", "Learned potentials relaxed some other structures of this formula and put them higher, and DFT didn't calculate them, so one may still be lower.", "The magnetic order is undecided, since the lowest states are too close to rank with confidence. One of them has a net moment of 1.0 μB per formula unit, and the values are for another. Spins are parallel out to 3.76 Å, and opposed in all of the S–S pairs at 3.93 Å and in none at 3.97 Å. With its spins parallel, the net moment is 0.99 μB per formula unit, which counts the spin outside the spheres too.", "This is the lowest state found from five collinear starts. The list's distances and energies, per magnetic atom, are from rougher runs with fewer k-points, on the structure relaxed from parallel spins. With the full k-points, and relaxed only where that promised a gain, this state lies 0.1 meV per magnetic atom below parallel spins. Relaxing this order promised next to no gain, so its structure is the one to which the parallel start relaxed. The list leaves out the state without moments, which lies at +11.3. The atoms that count as magnetic here are all of the Sb and 2/3 of the S.", "In r²SCAN, a gap as narrow as this crystal's is often half the real one, or less."]}}